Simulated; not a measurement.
{"formula": "Pd7Al2Sn", "space_group": "I4/mmm", "property": "orbital make-up of the electronic states", "method": {"name": "r²SCAN, with Löwdin's projections of the states", "program": "our DFT code", "known_error": "In our tests on 61 crystals, our DFT code and VASP agreed within 0.05 eV on a centre and 1 point on a share nine times in ten, but another choice of orbitals often changes a share by 10 to 60% of itself, and typically moves a centre by 0.1 eV, or by 0.3 for an early metal's d and 0.7 for a metal's p."}, "notes": ["Our DFT code projects the states on free atoms' orbitals, made orthogonal by Löwdin's method, and our own script averages over energy, so counts and shares are approximate.", "A shell's centre is the mean energy of the middle 80% of its filled states, over all its element's atoms, and its marks are the means around their 10% and 90% points. Its count includes its share of the bonds, so a formally empty shell has one too.", "Energies are from the Fermi level, and states are counted down to −12 eV, or −17 for Al 3p, Sn 5s and Sn 5p. A shell may have gaps between its marks, so its centre is a mean and needn't be a level. Weight in a distant band can pull a mark far out, and the centre too.", "Densities of states are of both spins, and are converged to about 5%, except beside narrow peaks and in dips. Those at the Fermi level are averaged over about 0.1 eV, so beside a steep edge they take in its tail.", "The rest of the states lies in shells that aren't named, such as most elements' outer s, or in no orbital, as between the atoms. Most metals' empty p shells aren't projected on, so their neighbours' counts and shares take in part of that weight.", "These states are calculated without spin–orbit coupling, which would split Sn 5p."], "values": {"filled_shells": {"Pd 4d": {"electrons_per_atom": 9.4, "centre_eV": -3.03, "lower_mark_eV": -4.8, "upper_mark_eV": -1.4}, "Al 3p": {"electrons_per_atom": 2.0, "centre_eV": -3.41, "lower_mark_eV": -5.5, "upper_mark_eV": -0.7}, "Sn 5s": {"electrons_per_atom": 1.4, "centre_eV": -7.81, "lower_mark_eV": -9.5, "upper_mark_eV": -1.2}, "Sn 5p": {"electrons_per_atom": 2.4, "centre_eV": -4.14, "lower_mark_eV": -5.8, "upper_mark_eV": -0.9}}, "states_at_the_fermi_level_per_eV_per_atom": 0.26, "mean_states_per_eV_per_atom_in_ranges_from_the_fermi_level": {"−1.5 to 0 eV": 0.62, "−0.3 to 0 eV": 0.24, "0 to 0.3 eV": 0.23, "0 to 1.5 eV": 0.3}, "shares_at_the_fermi_level_percent": {"Pd 4d": 41, "Al 3p": 19, "Sn 5p": 15, "Sn 5s": 2, "the rest": 22}, "states_at_the_fermi_level_per_eV_per_atom_of_its_element": {"Pd 4d": 0.15, "Al 3p": 0.25, "Sn 5s": 0.064, "Sn 5p": 0.39}}, "structure": {"cell": {"a": 4.059, "c": 19.473}, "sites": [["Pd", "2a", 0, 0, 0], ["Pd", "4d", 0, 0.5, 0.25], ["Pd", "8g", 0, 0.5, 0.1007], ["Al", "4e", 0, 0, 0.175], ["Sn", "2b", 0, 0, 0.5]], "relaxed_in": "r²SCAN", "starting_structure": "a calculated one from the Alexandria database"}, "ground_state": {"method": "r²SCAN", "program": "our DFT code", "energy_above_hull_meV_per_atom": 92, "magnetic_order": "none"}, "notes_on_the_results": {"notes": ["Within 1.5 eV of the Fermi level the density of states, per eV and atom and averaged over about 0.1 eV, is highest (1.18) at the lower end of that range. Within 1.5 eV of the Fermi level it is lowest (0.20) at +0.25 eV."]}, "run_times": {"this_property": ["Our DFT code, r²SCAN single point with density of states (10 atoms, 9×9×9 k-mesh, 17×17×17 k-mesh for the density of states): 51 s on 16 vCPUs (Intel Xeon)."]}}